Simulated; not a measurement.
{"formula": "Nb2Se3", "space_group": "P2_1/m", "property": "lattice thermal conductivity", "of": {"temperature_K": 300}, "method": {"name": "the phonons' Boltzmann equation by relaxation times, with three-phonon and isotope scattering but none by electrons, and wave-like tunnelling between branches, on forces from r²SCAN", "program": "The DFT code and phono3py 4.13, with our own scripts for the force constants", "known_error": "In our tests near 300 K, some in PBEsol, crystals that were too anharmonic for this method or had imaginary modes came out at 0.3 to 4 times the measured value."}, "notes": ["In r²SCAN the crystal has no gap, or one of under 0.1 eV. Heat that electrons carry, which is most of a good metal's, is left out, and so is their scattering of phonons. In our test, InAs, InSb and black phosphorus, whose calculated gaps are under 0.1 eV, came within 13% of their measured conductivities. Cu, TiC and θ-TaN came within 15% of the lattice's part in published calculations that have that scattering, but W was 4 times as high. Al was about 2 to 3.5 times as high as published even without it. TiN, HfN, TaC and NbC, which were checked for their high values, were 4 to 9 times as high as published lattice parts.", "An element's sites are numbered in the order in which the structure lists them.", "The supercells' electrons are smeared by 0.2 eV, which weakens any anomaly that comes from the Fermi surface.", "Wavevectors q are in the reciprocal axes of the conventional cell."], "caution": "Some of these results are doubtful; see the notes after them.", "values": {"conductivity_W_per_m_K": null}, "structure": {"cell": {"a": 6.601, "b": 3.471, "c": 9.293, "beta": 104.17}, "sites": [["Nb", "2e", 0.1148, 0.25, 0.1341], ["Nb", "2e", 0.3216, 0.25, 0.5023], ["Se", "2e", 0.5248, 0.25, 0.298], ["Se", "2e", 0.7304, 0.25, 0.0123], ["Se", "2e", 0.9666, 0.25, 0.6576]], "relaxed_in": "r²SCAN", "starting_structure": "a measured one from the Crystallography Open Database"}, "ground_state": {"method": "r²SCAN", "program": "dft", "energy_above_hull_meV_per_atom": 38, "magnetic_order": "none"}, "notes_on_the_results": {"notes": ["The conductivity isn't settled, since the fitted force constants give imaginary phonons, among them one of 36i cm⁻¹ at q = (1/9, 7/17, 3/7) (in the Brillouin zone of P2_1/m), with 72% of its kinetic energy on Nb (68% on Nb1) and 28% on Se (21% on Se2), so the crystal may be unstable at 0 K in this method, though the error from the fit or the k-points can be as large in a soft mode.", "With the imaginary modes simply left out, phono3py gives 0.70 W/(m K) at 300 K, as a mean over directions, with principal values from 0.37 to 1.1. That is by relaxation times and tunnelling, and without four-phonon scattering. It may be far off, and counts as no value. In our test in DFT, five real crystals with modes of up to 110i cm⁻¹ came out at 0.3 to 1.9 times their measured conductivities.", "A separate calculation of its harmonic spectrum, by frozen waves, found no imaginary mode at its own wavevectors."]}, "run_times": {"this_property": ["Drawing of randomly displaced supercells: 1 s on 4 vCPUs (AMD EPYC).", "r²SCAN single point, 146 runs: from 17 s (30 atoms, 36 k-points) to 1.9 min (50 atoms, 48 k-points) on 16 vCPUs (AMD EPYC), summing to 80 min.", "phono3py, harmonic phonons, after a fit of force constants to given forces (10 atoms, 1,071 q-points): 44 s on 16 vCPUs (AMD EPYC).", "phono3py, phonon Boltzmann transport by relaxation times with three-phonon scattering, after a fit of force constants to given forces (10 atoms, 1,071 q-points): 4.5 min on 16 vCPUs (AMD EPYC).", "Together these used 23 vCPU-hours."]}}